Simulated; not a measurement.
{"formula": "Ag5As", "space_group": "Cm", "property": "orbital make-up of the electronic states", "method": {"name": "r²SCAN, with Löwdin's projections of the states", "program": "our DFT code", "known_error": "In our tests on 61 crystals, our DFT code and VASP agreed within 0.05 eV on a centre and 1 point on a share nine times in ten, but another choice of orbitals often changes a share by 10 to 60% of itself, and typically moves a centre by 0.1 eV, or by 0.3 for an early metal's d and 0.7 for a metal's p."}, "notes": ["Our DFT code projects the states on free atoms' orbitals, made orthogonal by Löwdin's method, and our own script averages over energy, so counts and shares are approximate.", "A shell's centre is the mean energy of the middle 80% of its filled states, over all its element's atoms, and its marks are the means around their 10% and 90% points. Its count includes its share of the bonds, so a formally empty shell has one too.", "Energies are from the Fermi level, and states are counted down to −12 eV, or −17 for As 4s and As 4p. A shell may have gaps between its marks, so its centre is a mean and needn't be a level. Weight in a distant band can pull a mark far out, and the centre too.", "Densities of states are of both spins, and are converged to about 5%, except beside narrow peaks and in dips. Those at the Fermi level are averaged over about 0.1 eV, so beside a steep edge they take in its tail."], "caution": "Some of these results are doubtful; see the notes after them.", "structure": {"cell": {"a": 10.776, "b": 2.909, "c": 6.962, "beta": 104.37}, "sites": [["Ag", "2a", 0, 0, 0], ["Ag", "2a", 0.0515, 0, 0.6099], ["Ag", "2a", 0.3291, 0, 0.6672], ["Ag", "2a", 0.3915, 0, 0.2847], ["Ag", "2a", 0.6655, 0, 0.3348], ["As", "2a", 0.725, 0, 0.9547]], "relaxed_in": "r²SCAN", "starting_structure": "a calculated one from the Alexandria database"}, "values": {"filled_shells": {"Ag 4d": {"electrons_per_atom": 9.9, "centre_eV": -4.87, "lower_mark_eV": -6.2, "upper_mark_eV": -3.6}, "As 4s": {"electrons_per_atom": 1.9, "centre_eV": -10.73, "lower_mark_eV": -12.8, "upper_mark_eV": -3.2}, "As 4p": {"electrons_per_atom": 3.8, "centre_eV": -3.58, "lower_mark_eV": -6.7, "upper_mark_eV": -0.8}}, "states_at_the_fermi_level_per_eV_per_atom": 0.25, "mean_states_per_eV_per_atom_in_ranges_from_the_fermi_level": {"−1.5 to 0 eV": 0.28, "−0.3 to 0 eV": 0.22, "0 to 0.3 eV": 0.31, "0 to 1.5 eV": 0.28}, "shares_at_the_fermi_level_percent": {"As 4p": 28, "Ag 4d": 12, "As 4s": 3, "the rest": 57}, "states_at_the_fermi_level_per_eV_per_atom_of_its_element": {"Ag 4d": 0.037, "As 4s": 0.046, "As 4p": 0.43}}, "ground_state": {"method": "r²SCAN", "program": "our DFT code", "energy_above_hull_meV_per_atom": 73, "magnetic_order": "none"}, "notes_on_the_results": {"notes": ["Within 1.5 eV of the Fermi level the density of states, per eV and atom and averaged over about 0.1 eV, is highest (0.36) at +1.20 eV. Within 1.5 eV of the Fermi level it is lowest (0.20) at +0.75 eV.", "The rest of the states lies in shells that aren't named, such as most elements' outer s, or in no orbital, as between the atoms. At the Fermi level it is so large that the named shells are a poor description. Most metals' empty p shells aren't projected on, so their neighbours' counts and shares take in part of that weight."]}, "run_times": {"this_property": ["Our DFT code, r²SCAN single point with density of states (6 atoms, 1,014 k-points, 5,290-point k-mesh for the density of states): 2.3 min on 16 vCPUs (Intel Xeon)."]}}